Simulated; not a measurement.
{"formula": "ScMg4", "space_group": "R-3m", "property": "relaxed structure and formation energy", "method": {"name": "r²SCAN", "program": "dft", "known_error": "On alloys and other crystals with few anions or none in our tests, it missed measured formation enthalpies by 0.05 eV per atom and volumes by 1.5% on average. Its competing phases and elements may have used any of our builds. Put on one zero, their energies agreed within 0.13 meV per atom in nine of ten, but about one magnetic run in fifty ended in another state."}, "notes": ["A learned potential took the relaxation's first steps, and DFT finished it. No distortion of lower symmetry was looked for, except any that an order of spins or orbitals brings, so the crystal may be unstable against one.", "The hull is built from a list of measured and predicted phases of these elements, in the same method. Most of those were relaxed by a learned potential and then loosely by DFT, which in a few left the potential's cell as it was.", "In our tests the cohesive energies of 22 transition metals missed by 0.4 eV per atom on average, and a compound carries its elements' errors in proportion.", "The states at the Fermi level are averaged over about 0.1 eV.", "A label such as Mg1 counts that element's sites, in the structure's order.", "The formation energy is relative to hcp Sc (ferromagnetic in r²SCAN, unlike the real metal; the moments lower that metal by about 40 meV per Sc atom) and hcp Mg.", "The relaxed crystal is itself among the listed phases, one from the Materials Project.", "r²SCAN can give a metal moments that are too large, or that the real one lacks, and can choose the wrong order."], "caution": "Some of these results are doubtful; see the notes after them.", "structure": {"cell": {"a": 3.193, "c": 39.544}, "sites": [["Sc", "3a", 0, 0, 0], ["Mg", "6c", 0, 0, 0.1997], ["Mg", "6c", 0, 0, 0.4007]], "relaxed_in": "r²SCAN", "before_relaxation": {"source": "a calculated one from the Alexandria database", "space_group": "R-3m", "cell": {"a": 3.198, "c": 39.623}, "sites": [["Sc", "3a", 0, 0, 0], ["Mg", "6c", 0, 0, 0.2002], ["Mg", "6c", 0, 0, 0.3997]]}}, "values": {"formation_energy_eV_per_atom": 0.032, "energy_above_hull_meV_per_atom": 58, "cohesive_energy_eV_per_atom": 2.14, "band_gap_eV": 0.0, "states_at_fermi_level_per_eV_per_atom": 0.66, "unenhanced_sommerfeld_coefficient_mJ_per_K2_per_mol_of_atoms": 1.55, "density_g_per_cm3": 2.03, "volume_Å3_per_atom": 23.27, "magnetic_order": "antiferromagnetic", "kind_of_order_is_decided_in_this_method": true, "net_moment_μB_per_formula_unit": 0.0, "dimensions_of_bonding": 3, "is_polar": false, "nearest_neighbours_Å": {"Mg–Mg": 3.19, "Sc–Sc": 3.19}, "neighbours": {"Sc": "6 Sc at 3.19 Å and 6 Mg at 3.24 Å [cuboctahedron]", "Mg1": "12 Mg (6 at 3.19 and 6 at 3.20 Å) [cuboctahedron]", "Mg2": "9 Mg (6 at 3.19 and 3 at 3.20 Å) and 3 Sc at 3.24 Å [cuboctahedron]"}, "lowest_mixture_of_other_formulas": [{"formula": "ScMg3", "space_group": "P6_3/mmc", "share_of_atoms": 0.6, "formation_energy_eV_per_atom": -0.033, "structure_is_from": "the Materials Project"}, {"formula": "ScMg7", "space_group": "I4/mmm", "share_of_atoms": 0.4, "formation_energy_eV_per_atom": -0.017, "structure_is_from": "Alexandria"}], "energy_above_that_mixture_meV_per_atom": 58}, "notes_on_the_results": {"notes": ["In a separate calculation of its elastic constants at 0 K, a strain lowered the structure's energy, so it came out mechanically unstable. These values are for it undistorted.", "Another structure of this formula, one from Alexandria in space group I4/mmm, lies 52 meV per atom below the crystal. That structure has a formation energy of −0.021 eV per atom and 22.9 Å³ per atom, and is listed with 5 atoms in its primitive cell. On its own mesh of k-points, that structure's gap is zero in r²SCAN.", "In its magnetic order, a distortion shifts atoms by up to 0.02 Å, which is averaged out in the structure that is given."]}, "run_times": {"relaxation_and_ground_state": ["The learned potential PET-MAD, first guess at the structure, which DFT may not use (5 atoms): 10 s on 4 vCPUs (AMD EPYC).", "r²SCAN single point, 10 runs: from 7 s (5 atoms, 289 k-points, light settings) to 41 s (5 atoms, 1,024 k-points, spin-polarised) on 4 vCPUs (Intel Xeon), summing to 2.9 min.", "r²SCAN single point, 8 runs (spin-polarised): from 11 s (10 atoms, 196 k-points, light settings) to 2.3 min (20 atoms, 400 k-points) on 16 vCPUs (Intel Xeon), summing to 6.8 min.", "r²SCAN relaxation, 2 runs (spin-polarised): 11 s (5 atoms, 361 k-points, 5 steps) and 3.2 min (20 atoms, 400 k-points, 4 steps) on 16 vCPUs (Intel Xeon).", "r²SCAN single point with band energies (20 atoms, 400 k-points, bands at 174 k-points, spin-polarised): 3.7 min on 16 vCPUs (Intel Xeon).", "Together these used 3.9 vCPU-hours."]}}